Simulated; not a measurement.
{"formula": "Ca2La3Sb3", "space_group": "P6_3/mcm", "property": "Mössbauer parameters", "of": {"nucleus": "121Sb"}, "method": {"name": "r²SCAN+rVV10", "program": "dft", "known_error": "In our tests its isomer shifts missed 16 measured ones by 0.5 mm/s on average, and its quadrupole couplings missed 83 measured ones of various elements, three of them Sb's, by 10% in the median."}, "notes": ["The parameters are for atoms at rest. Velocities are for the γ ray of 37.13 keV. The coupling is eQVzz, for the ground level's tabulated quadrupole moment Q of −543 mb (Stone, IAEA, INDC(NDS)-0833, 2021).", "The hyperfine field rests on the calculated magnetic order, leaves out its orbital and dipolar parts, and isn't given as a value. At Sb in Pd₂MnSb it was 15% too large (Phys. Rev. C 13, OSTI 7362589).", "The isomer shift is against InSb, from the density at the nucleus by a straight line that is fitted to the measured shifts of 16 sites. In our tests that line put InSb itself at +0.47 mm/s, and not at zero. How well it ranks similar crystals hasn't been tested.", "Spin–orbit coupling is left out, which can move the gradients at and beside Sb. In our tests it moved some heavy elements' by next to nothing, and Bi's in Bi₂Se₃ by over half.", "The gradients are those of the magnetic state, whose order, uneven filling of the orbitals or slight distortion can give a site a gradient or an asymmetry that the structure's symmetry forbids.", "The remaining notes are on the crystal's structure and ground state.", "r²SCAN+rVV10 can give a metal moments that are too large, or that the real one lacks, and can choose the wrong order."], "structure": {"cell": {"a": 9.337, "c": 6.698}, "sites": [["Ca", "4d", "1/3", "2/3", 0], ["La", "6g", 0.2498, 0, 0.25], ["Sb", "6g", 0.6083, 0, 0.25]], "relaxed_in": "r²SCAN+rVV10", "starting_structure": "a calculated one from the Alexandria database"}, "values": {"sites": {"Sb": {"isomer_shift_mm_per_s": 1.28, "quadrupole_coupling_mm_per_s": 3.94, "Vzz_1e21_V_per_m2": -8.99, "asymmetry": 0.64, "Vzz_axis": "at right angles to c (towards a neighbouring La)", "contact_hyperfine_field_T": null}}}, "ground_state": {"method": "r²SCAN+rVV10", "program": "dft", "energy_above_hull_meV_per_atom": 58, "magnetic_order": "ferromagnetic"}, "notes_on_the_results": {"notes": ["At Sb the calculation gives a contact hyperfine field of −7.4 T, counted as positive along the crystal's net spin moment.", "By Löwdin's projections, Sb's valence shell holds 1.53 s and 3.91 p electrons, of which the p orbital along the axis of Vzz holds 1.31 electrons, and the two across it 1.30 each on average. These counts move charge from anions to cations, so they compare only between sites with like neighbours, and to about 0.03 electron. In our tests an imbalance of under 0.2 electron followed the gradient poorly. In a few test crystals an s electron was worth about −19 mm/s of shift, and a p electron +1."]}, "run_times": {"this_property": ["r²SCAN+rVV10 single point with electric field gradients, 2 runs (16 atoms, spin-polarised): 78 s (490 k-points) and 87 s (216 k-points) on 16 vCPUs.", "r²SCAN+rVV10 single point (16 atoms, 288 k-points, spin-polarised): 69 s on 16 vCPUs (AMD EPYC).", "Together these used 62 vCPU-minutes."]}}